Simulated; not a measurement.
{"formula": "K2MnSe2", "space_group": "Ibam", "property": "lattice thermal conductivity", "of": {"temperature_K": 300}, "method": {"name": "the phonons' Boltzmann equation with three-phonon, four-phonon and isotope scattering but none by spins, and wave-like tunnelling between branches, on forces from r²SCAN+rVV10", "program": "The DFT code, phono3py 4.13 and FourPhonon 1.3, with our own scripts for the force constants", "known_error": "In our test of r²SCAN near 300 K on 44 crystals that are bonded in three dimensions, it lay typically 13% above single crystals' measured values and 50% above polycrystals', and one in ten was off by a factor of 2. None of those was a metal or a magnet, or held hydrogen."}, "notes": ["The conductivity is a mean over directions, for the perfect lattice as it is at 0 K, whether or not that survives to this temperature.", "The force constants were fitted to the forces in 128 randomly displaced supercells, with Born charges found by perturbation theory with PBEsol+U, on the crystal as relaxed in that, with a U of 3.9 eV on Mn.", "The forces are those of the antiferromagnetic state that was calculated, at 0 K. Heat that the spins carry is left out, and so is their scattering of phonons. That scattering would lower the lattice's part, above all where the spins are disordered. In our test at 300 K, MnF₂, MnO and MnTe, and NiO and Fe₂O₃ with a U, came out at 0.7 to 1.4 times their measured conductivities, but Cr₂O₃ at 3.4 times.", "The strongest bonds set the cubic forces' share, which says little of a loosely held atom.", "The carriers' medians are weighted by the heat that each mode carries, and that of the free path needn't be the product of the other two. These medians follow whichever modes still carry the heat, so more scattering can raise them.", "The carriers' speed along a direction is only its part that way, and the figures that name no direction are of the mean.", "Branches are counted from the lowest at each wavevector.", "The phonons' mesh has 990 wavevectors, and a listed mode's share of the heat is that of all its equivalent wavevectors together. The modes nearest Γ also stand for the longer waves that the mesh misses, so their shares, and those of the lowest frequencies, depend on the mesh.", "Tunnelling between branches is in the conductivity, and is left out of the shares of the heat and of the medians.", "The heat capacity and the diffusivity too are the vibrations' alone.", "Wavevectors q are in the reciprocal axes of the conventional cell. After ≡ comes the shortest equivalent one.", "The remaining notes are on the crystal's structure and ground state.", "Without a U, the gap in r²SCAN+rVV10 of a compound with moments on an open d shell can be several times too narrow.", "r²SCAN+rVV10 can choose the wrong magnetic order, or give one to a crystal that really has none."], "structure": {"cell": {"a": 7.065, "b": 13.13, "c": 6.327}, "sites": [["K", "8j", 0.1634, 0.3543, 0], ["Mn", "4a", 0, 0, 0.25], ["Se", "8j", 0.1981, 0.1061, 0]], "relaxed_in": "r²SCAN+rVV10", "starting_structure": "a measured one from the Crystallography Open Database"}, "values": {"conductivity_W_per_m_K": 1.4, "conductivity_by_axis_W_per_m_K": {"a": 1.2, "b": 0.81, "c": 2.0}, "isotopically_pure_conductivity_W_per_m_K": 1.4, "conductivity_in_100_nm_grains_W_per_m_K": 1.1, "conductivity_by_axis_within_one_100_nm_grain_W_per_m_K": {"a": 0.94, "b": 0.6, "c": 1.6}, "frequency_below_which_heat_is_carried_in_100_nm_grains_cm-1": {"50%": 40, "90%": 111}, "percent_of_heat_by_the_lowest_three_branches_in_100_nm_grains": 70, "lattice_thermal_diffusivity_mm2_per_s": 1.0, "isochoric_heat_capacity_MJ_per_m3_K": 1.36, "heat_carriers": {"median_free_path_nm": 17, "median_speed_km_per_s": 1.7, "median_lifetime_ps": 8.2, "percent_of_heat_capacity_that_carries_half_the_heat": 1.2}, "heat_carriers_along_the_best_direction": {"median_speed_km_per_s": 1.5, "median_lifetime_ps": 6.4, "percent_of_heat_capacity_that_carries_half_the_heat": 0.99}, "heat_carriers_along_the_worst_direction": {"median_speed_km_per_s": 1.3, "median_lifetime_ps": 10, "percent_of_heat_capacity_that_carries_half_the_heat": 0.31}, "frequency_below_which_heat_is_carried_cm-1": {"50%": 33, "90%": 97}, "percent_of_heat_by_frequency_cm-1": {"0 to 20": 26, "20 to 40": 35, "40 to 60": 19, "60 to 80": 7, "80 to 100": 4, "100 to 120": 3, "120 to 140": 2, "over 140": 4}, "percent_of_heat_by_branch": {"1": 24, "2": 27, "3": 26, "4": 4, "5": 3, "6": 2, "7 to 30": 14}, "modes_that_carry_the_most_heat": [{"branch": 3, "at": "q = (1/9, 1/5, 1/11)", "equivalent_wavevectors": 8, "frequency_cm-1": 29, "speed_km_per_s": 3.2, "lifetime_ps": 17, "percent_of_heat": 2.3}, {"branch": 2, "at": "q = (0, 0, 1/11)", "equivalent_wavevectors": 2, "frequency_cm-1": 10, "speed_km_per_s": 2.0, "lifetime_ps": 120, "percent_of_heat": 2.0}, {"branch": 2, "at": "q = (1/9, 0, 0)", "equivalent_wavevectors": 2, "frequency_cm-1": 11, "speed_km_per_s": 2.0, "lifetime_ps": 100, "percent_of_heat": 1.9}, {"branch": 3, "at": "q = (1/9, 0, 1/11)", "equivalent_wavevectors": 4, "frequency_cm-1": 26, "speed_km_per_s": 3.6, "lifetime_ps": 20, "percent_of_heat": 1.9}, {"branch": 3, "at": "q = (0, 1/5, 1/11)", "equivalent_wavevectors": 4, "frequency_cm-1": 23, "speed_km_per_s": 3.2, "lifetime_ps": 25, "percent_of_heat": 1.8}, {"branch": 2, "at": "q = (1/9, 1/5, 0)", "equivalent_wavevectors": 4, "frequency_cm-1": 13, "speed_km_per_s": 1.8, "lifetime_ps": 70, "percent_of_heat": 1.8}, {"branch": 1, "at": "q = (0, 1/5, 1/11)", "equivalent_wavevectors": 4, "frequency_cm-1": 12, "speed_km_per_s": 1.8, "lifetime_ps": 68, "percent_of_heat": 1.6}, {"branch": 1, "at": "q = (0, 1/5, 0)", "equivalent_wavevectors": 2, "frequency_cm-1": 7, "speed_km_per_s": 1.4, "lifetime_ps": 200, "percent_of_heat": 1.6}], "heat_capacity_weighted_anharmonic_linewidth_percent_of_frequency": 2.9, "cubic_forces_at_classical_thermal_displacements_percent_of_harmonic": 25, "four_phonon_percent_of_heat_carrying_phonons_scattering": 12, "tunnelling_percent_of_conductivity": 9}, "ground_state": {"method": "r²SCAN+rVV10", "program": "dft", "energy_above_hull_meV_per_atom": 0, "magnetic_order": "antiferromagnetic"}, "notes_on_the_results": {"notes": ["The conductivity would be 14% higher without four-phonon scattering, and unchanged in the relaxation-time approximation.", "Our own correction for the longest sound waves, which phono3py's mesh samples poorly, gives 10% of the conductivity.", "The grains' walls are taken to scatter every phonon. The conductivity in grains includes 0.13 W/(m K) of tunnelling, which was calculated again with the walls' scattering added to the modes' widths. The values by axis within one grain include tunnelling.", "Tunnelling isn't calculated again for the mean values without four-phonon scattering and with one isotope of each element, but is held at 0.12 W/(m K).", "By the fitted force constants, the lowest optical mode at Γ is 61 cm⁻¹, with 95% of its kinetic energy on Se; and the lowest mode of the waves that double the cell, at the zone-boundary point q = (0, 0, 1) ≡ (0, 1, 0), is 23 cm⁻¹, moving the atoms mostly along c, with 57% of its kinetic energy on Se, 23% on K and 20% on Mn. Under 40 cm⁻¹ the fit can be off by tens of cm⁻¹, and can hide a weak instability. A mode can be low because its atoms are heavy, so these shares needn't show which atom is held most loosely.", "A separate calculation of its harmonic spectrum, by frozen waves, found no imaginary mode at its own wavevectors."]}, "run_times": {"this_property": ["Drawing of randomly displaced supercells: 2 s on 4 vCPUs (AMD EPYC).", "r²SCAN+rVV10 single point, 132 runs (spin-polarised): from 9 s (30 atoms, 2×2×2 k-mesh) to 48 s (50 atoms, 12 k-points) on 16 vCPUs (AMD EPYC), summing to 51 min.", "PBEsol+U single point, 2 runs (10 atoms, spin-polarised): 16 s (32 k-points) and 28 s (128 k-points) on 4 vCPUs (AMD EPYC).", "PBEsol+U relaxation (10 atoms, 32 k-points, spin-polarised, 5 steps): 21 s on 4 vCPUs (AMD EPYC).", "PBEsol+U single point with band energies (10 atoms, 128 k-points, bands at 60 k-points, spin-polarised): 16 s on 16 vCPUs (AMD EPYC).", "PBEsol+U single point with band energies (10 atoms, 128 k-points, bands at 11 k-points, spin-polarised): 25 s on 4 vCPUs (AMD EPYC).", "PBEsol+U DFPT permittivity and Born charges with their ground state (10 atoms, 48 k-points, further k-points of its own for the field's response, spin-polarised): 34 s on 16 vCPUs (AMD EPYC).", "phono3py and FourPhonon, phonon Boltzmann transport with three-phonon scattering and randomly sampled four-phonon processes, after a fit of force constants to given forces (10 atoms, 990 three-phonon q-points): 4.7 min on 16 vCPUs (AMD EPYC).", "Together these used 15 vCPU-hours."]}}